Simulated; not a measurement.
{"formula": "C14H19NO5S", "space_group": "P2_1", "property": "relaxed structure and formation energy", "method": {"name": "r²SCAN+rVV10", "program": "dft", "known_error": "On molecular and organic crystals with hydrogen in our tests, none with a Hubbard U, it put 14 formation energies 0.1 eV per atom below their measured enthalpies, and made volumes 5% too small, on average. Its competing phases and elements may have used any of our builds. Put on one zero, their energies agreed within 0.13 meV per atom in nine of ten, but about one magnetic run in fifty ended in another state."}, "notes": ["The hull is built from a list of measured and predicted phases of these elements, in the same method. Most of those were relaxed by a learned potential and then loosely by DFT, which in a few left the potential's cell as it was.", "The formation energy leaves out zero-point energy, which matters with so much hydrogen, and in our tests those of compounds rich in N–H bonds lay 0.06 to 0.19 eV per atom below their measured enthalpies.", "The cohesive energy is relative to free atoms, and not to free molecules.", "An organic compound can lie far above the hull and still keep, since its bonds change only over high barriers.", "The groups are judged by their atoms' distances, and leave out bonds to metals.", "A label such as C1 counts that element's sites, in the structure's order.", "The formation energy is relative to graphite, H₂ molecules, O₂ molecules, N₂ molecules and orthorhombic S₈.", "Our list of phases has no other structure of this formula, so none was compared.", "In a crystal of molecules, the gap in r²SCAN+rVV10 was typically 35 to 45% narrower than by G₀W₀ in our tests."], "structure": {"cell": {"a": 10.769, "b": 5.709, "c": 11.959, "beta": 91.33}, "sites": [["C", "2a", 0.0109, 0, 0.2822], ["C", "2a", 0.0224, 0.4111, 0.4055], ["C", "2a", 0.0873, 0.8518, 0.6514], ["C", "2a", 0.093, 0.6444, 0.7123], ["C", "2a", 0.1211, 0.0573, 0.3396], ["C", "2a", 0.1246, 0.2635, 0.4024], ["C", "2a", 0.1383, 0.3336, 0.0304], ["C", "2a", 0.2553, 0.0381, 0.9191], ["C", "2a", 0.2317, 0.8964, 0.3344], ["C", "2a", 0.264, 0.2223, 0.0104], ["C", "2a", 0.3274, 0.1907, 0.2071], ["C", "2a", 0.3545, 0.0155, 0.3022], ["C", "2a", 0.3635, 0.4025, 0.9848], ["C", "2a", 0.4526, 0.8335, 0.2737], ["H", "2a", 0.0064, 0.8384, 0.2343], ["H", "2a", 0.0278, 0.5707, 0.4543], ["H", "2a", 0.0698, 0.2001, 0.0505], ["H", "2a", 0.1074, 0.4228, 0.9538], ["H", "2a", 0.1684, 0.9636, 0.6469], ["H", "2a", 0.1431, 0.4612, 0.0981], ["H", "2a", 0.1787, 0.5953, 0.7558], ["H", "2a", 0.189, 0.9018, 0.9408], ["H", "2a", 0.2063, 0.3105, 0.4518], ["H", "2a", 0.2243, 0.1191, 0.8407], ["H", "2a", 0.2131, 0.7574, 0.2736], ["H", "2a", 0.2496, 0.8116, 0.4151], ["H", "2a", 0.3456, 0.9574, 0.9052], ["H", "2a", 0.3479, 0.4667, 0.8998], ["H", "2a", 0.3612, 0.5501, 0.0422], ["H", "2a", 0.3818, 0.2951, 0.4187], ["H", "2a", 0.4555, 0.322, 0.9895], ["H", "2a", 0.4451, 0.7698, 0.1884], ["H", "2a", 0.4525, 0.6886, 0.3325], ["O", "2a", 0.3018, 0.0826, 0.1112], ["O", "2a", 0.3253, 0.3998, 0.223], ["O", "2a", 0.3694, 0.5668, 0.5216], ["O", "2a", 0.3913, 0.8664, 0.6663], ["O", "2a", 0.429, 0.4562, 0.7158], ["N", "2a", 0.4154, 0.1346, 0.3973], ["S", "2a", 0.4336, 0.6496, 0.6207]], "relaxed_in": "r²SCAN+rVV10", "before_relaxation": {"source": "a measured one from the Crystallography Open Database", "space_group": "P2_1", "cell": {"a": 10.978, "b": 5.787, "c": 12.14, "beta": 92.35}, "sites": [["C", "2a", 0.0182, 0, 0.2845], ["C", "2a", 0.0239, 0.4033, 0.4066], ["C", "2a", 0.0825, 0.8392, 0.6502], ["C", "2a", 0.085, 0.636, 0.7106], ["C", "2a", 0.1264, 0.0613, 0.3418], ["C", "2a", 0.1266, 0.2629, 0.4037], ["C", "2a", 0.138, 0.342, 0.033], ["C", "2a", 0.2302, 0.0146, 0.9316], ["C", "2a", 0.2369, 0.9064, 0.3377], ["C", "2a", 0.254, 0.2083, 0.0132], ["C", "2a", 0.3247, 0.1954, 0.2075], ["C", "2a", 0.3548, 0.0279, 0.3025], ["C", "2a", 0.3569, 0.3635, 0.9785], ["C", "2a", 0.4517, 0.8505, 0.2741], ["H", "2a", 0.0155, 0.8628, 0.2415], ["H", "2a", 0.0269, 0.5432, 0.4476], ["H", "2a", 0.076, 0.2364, 0.0598], ["H", "2a", 0.1081, 0.4132, 0.9638], ["H", "2a", 0.1531, 0.9335, 0.6479], ["H", "2a", 0.1551, 0.4627, 0.0881], ["H", "2a", 0.1581, 0.5898, 0.7489], ["H", "2a", 0.1661, 0.9136, 0.9583], ["H", "2a", 0.1984, 0.306, 0.445], ["H", "2a", 0.2041, 0.0796, 0.86], ["H", "2a", 0.2181, 0.7785, 0.2856], ["H", "2a", 0.2524, 0.8374, 0.4116], ["H", "2a", 0.3051, 0.9249, 0.9238], ["H", "2a", 0.3379, 0.4241, 0.9044], ["H", "2a", 0.3666, 0.4922, 0.0306], ["H", "2a", 0.395, 0.2747, 0.418], ["H", "2a", 0.4328, 0.2744, 0.9781], ["H", "2a", 0.4362, 0.7889, 0.1987], ["H", "2a", 0.453, 0.7204, 0.327], ["O", "2a", 0.2921, 0.0808, 0.1159], ["O", "2a", 0.3279, 0.4027, 0.2176], ["O", "2a", 0.3735, 0.5684, 0.5256], ["O", "2a", 0.3918, 0.8751, 0.6618], ["O", "2a", 0.4332, 0.4785, 0.7184], ["N", "2a", 0.4169, 0.1501, 0.3943], ["S", "2a", 0.4353, 0.6604, 0.6217]]}}, "values": {"formation_energy_eV_per_atom": -0.299, "energy_above_hull_meV_per_atom": 194, "cohesive_energy_eV_per_atom": 4.66, "band_gap_eV": 4.78, "gap_is_direct": false, "least_direct_gap_eV": 4.79, "density_g_per_cm3": 1.42, "volume_Å3_per_atom": 9.19, "magnetic_order": "none", "covalent_groups_of_non_metals_per_formula_unit": {"C14H19NO5S": 1}, "dimensions_of_bonding": 0, "is_polar": true, "nearest_neighbours_Å": {"H–N": 1.02, "C–H": 1.08, "C–O": 1.21, "C–C": 1.39, "O–S": 1.43, "C–N": 1.47}, "neighbours": {"C1, C2, C3, C4 and C6": "1 H at 1.08 to 1.09 Å and 2 C at 1.39 to 1.40 Å (C–C–C 119 to 121°)", "C5": "3 C (2 at 1.40 and 1 at 1.51 Å)", "C7, C8 and C13": "3 H at 1.09 Å and 1 C at 1.52 Å", "C9": "2 H at 1.09 Å (107° apart) and 2 C at 1.51 and 1.54 Å (C–C–C 115°)", "C10": "1 O at 1.49 Å and 3 C at 1.52 Å", "C11": "2 O at 1.21 and 1.33 Å (126° apart) and 1 C at 1.54 Å", "C12": "1 N at 1.47 Å and 3 C (1 at 1.53 and 2 at 1.54 Å)", "C14": "2 H at 1.08 and 1.09 Å (111° apart), 1 O at 1.46 Å and 1 C at 1.53 Å (O–C–C 105°)", "H1, H2, H3, H4, H5, H6, H7, H8, H9, H10, H11, H12, H13, H14, H15, H17, H18 and H19": "1 C at 1.08 to 1.09 Å", "H16": "1 N at 1.02 Å, facing 1 O at 1.99 Å (N–H···O 152°)", "O1": "2 C at 1.33 and 1.49 Å (120° apart)", "O2": "1 C at 1.21 Å", "O3 and O4": "1 S at 1.43 to 1.44 Å", "O5": "1 C at 1.46 Å and 1 S at 1.59 Å (C–O–S 111°)", "N": "1 H at 1.02 Å, 1 C at 1.47 Å and 1 S at 1.65 Å (C–N–S 110°)", "S": "3 O (1 at 1.43, 1 at 1.44 and 1 at 1.59 Å) and 1 N at 1.65 Å"}, "lowest_mixture_of_other_formulas": [{"formula": "H2O", "space_group": "R-3", "share_of_atoms": 0.375, "formation_energy_eV_per_atom": -1.067, "structure_is_from": "the Materials Project"}, {"formula": "C", "share_of_atoms": 0.319}, {"formula": "CH4", "space_group": "I-43m", "share_of_atoms": 0.156, "formation_energy_eV_per_atom": -0.258, "structure_is_from": "the Materials Project"}, {"formula": "(NH4)2S", "space_group": "Fm-3m", "share_of_atoms": 0.103, "formation_energy_eV_per_atom": -0.377, "structure_is_from": "OQMD"}, {"formula": "(NH4)2S5", "space_group": "P2_1/c", "share_of_atoms": 0.047, "formation_energy_eV_per_atom": -0.3, "structure_is_from": "the Materials Project"}], "energy_above_that_mixture_meV_per_atom": 194}, "measured": ["Measured at 100 K: a = 10.978 Å, b = 5.787 Å, c = 12.140 Å and β = 92.35° (Organic & biomolecular chemistry, 2014; COD 7154189). The relaxed volume is 4.6% smaller. In the measured cell, the relaxed fractional coordinates put the farthest atom 0.53 Å from its measured place."], "notes_on_the_results": {"notes": ["DFT reaches this structure both by itself and after a learned potential has taken the relaxation's first steps. No distortion of lower symmetry was looked for, except any that an order of spins or orbitals brings, so the crystal may be unstable against one.", "The strongest bonds, judged by their lengths, form separate C₁₄H₁₉O₅NS groups, and the shortest contact between those is H–O at 1.99 Å. Between atoms other than H it is C–O at 2.89 Å.", "No moments survive from a start with parallel spins.", "The band gap is indirect, from a point near k = (0.33, 0.4, 0) to a point near k = (0.5, 0.44, −0.5). At their nearest, the two edges' k-points lie 0.28 Å⁻¹ apart. The least direct gap lies at a point near k = (0.5, 0.42, −0.5). Here k is in the reciprocal axes of the conventional cell."]}, "run_times": {"relaxation_and_ground_state": ["The learned potential PET-MAD, first guess at the structure, which DFT may not use (80 atoms): 69 s on 4 vCPUs (AMD EPYC).", "r²SCAN+rVV10 single point, 2 runs (80 atoms, spin-polarised): 25 s (12 k-points) and 25 s (16 k-points) on 16 vCPUs (AMD EPYC).", "r²SCAN+rVV10 relaxation, 3 runs (80 atoms): from 38 s (8 k-points, 14 steps) to 2.4 min (12 k-points, 16 steps) on 16 vCPUs, summing to 3.7 min.", "r²SCAN+rVV10 single point with band energies, 3 runs (80 atoms, 16 k-points): from 47 s (bands at 44 k-points) to 70 s (bands at 65 k-points) on 16 vCPUs, summing to 2.8 min.", "Together these used 2.0 vCPU-hours."]}}